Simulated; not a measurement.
{"formula": "LiTlGa2Cl8", "space_group": "R-3", "property": "Bader charges", "method": {"name": "r²SCAN+rVV10, with Bader's analysis of the density", "program": "our DFT code", "known_error": "In our tests on over 100 crystals, our DFT code's and VASP's mean charges of an element differed by 0.01 e in the median, and by about 0.3 e at most, in perchlorates, where our DFT code's match a calculation with all the electrons."}, "notes": ["A Bader charge is not an oxidation state: in a salt it's usually smaller, and in an alloy it also counts how the atoms share the space.", "Our own script averages the atoms' charges, and gives any maximum of the density on a bond between two like atoms of a non-metal or metalloid to those atoms.", "The values leave out spin–orbit coupling.", "The remaining notes are on the crystal's structure and ground state.", "Without spin–orbit coupling, the gap in r²SCAN+rVV10 of a halide of Tl or Pb is typically about 10% too narrow.", "With spin–orbit coupling a gap in r²SCAN+rVV10 is usually too narrow, so it needn't be nearer the real one than the gap without."], "structure": {"cell": {"a": 6.198, "c": 26.451}, "sites": [["Li", "3a", 0, 0, 0], ["Tl", "3b", 0, 0, 0.5], ["Ga", "6c", 0, 0, 0.2518], ["Cl", "6c", 0, 0, 0.1693], ["Cl", "18f", -0.0067, 0.3333, 0.7237]], "relaxed_in": "r²SCAN+rVV10", "starting_structure": "a calculated one from the Alexandria database"}, "values": {"mean_charges_e": {"Li": 0.92, "Tl": 0.82, "Ga": 1.65, "Cl": -0.63}, "mean_basin_volumes_Å3": {"Li": 3.8, "Tl": 31.9, "Ga": 10.8, "Cl": 29.5}}, "ground_state": {"method": "r²SCAN+rVV10", "program": "our DFT code", "energy_above_hull_meV_per_atom": 0, "magnetic_order": "none"}, "run_times": {"this_property": ["Our DFT code, r²SCAN+rVV10 single point with Bader charges (12 atoms, 196 k-points): 15 s on 16 vCPUs (Intel Xeon)."]}}